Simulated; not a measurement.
{"film": "amorphous In–Ga–Zn oxide (In:Ga:Zn = 2:1:1)", "defect": "one added H", "method": "Plane-wave PAW DFT in VASP 6.6.1, with the potentials In_d, Ga_d_GW, Zn, O and H, at 450 eV, in a periodic amorphous cell of about 72 metal atoms, made self-consistent at the one k-point (¼, ¼, ¼). Each run begins with a rough one in PBEsol, which in a charged cell gives a BRMIX warning, as it starts from neutral atoms. Every run is a single point at a structure that r²SCAN relaxed in our DFT code, in a cell that a learned potential had quenched. A defect's structure is a minimum from a search about one site. It needn't be the lowest there, nor its charge the stable one. The cell has one defect for about 100 O, and a uniform background cancels any charge. Its O are matched to the perfect film's by the least movement, which also names any vacant site, and a distance from the defect is from the nearest of that site and its H. r²SCAN and LAK are meta-GGAs, and HSE06 is a screened hybrid. A shift is a core electron's binding energy, as XPS sees it, less its element's mean in the perfect cell. An initial-state shift has no hole, and is that of the depth of r²SCAN's 1s level, for the metals too. A shift with the hole comes from the cost in total energy of taking an electron from one atom's O 1s, In 3d, Ga 2p or Zn 2p shell and out of the cell, while the valence electrons relax, without spin, and the atoms and the other core electrons are held. That cost less the 1s level's depth is set against its mean over eight O, or two atoms of that metal, drawn at random from the perfect cell, and the difference is added to the initial-state shift. A defect's cell is aligned with the perfect one on the levels of the half of the atoms that lie furthest from the defect. The atoms described are any hydroxyl's O, the nearest metal to any H on metal and, where electrons are trapped, the nearby metal or pair of metals whose spheres gain most s electrons in r²SCAN. Beside an H, those must also match the metals that hold the electrons in our DFT code. If that leaves no O or no metal, the most changed one is added, which is that within 4 Å whose 1s level the defect moves most, up or down. In, Ga and Zn count as bonded to O within 2.65, 2.35 and 2.5 Å, and to H within 2.45, 2.2 and 2.25, and H to O within 1.3.", "film's_making": "The film is modelled by 8 cubic, periodic and stoichiometric cells of 171 atoms, with no surface and no hydrogen of their own. A learned potential cooled each from a melt, at 10 K/ps from 1,900 to 700 K, at no pressure. r²SCAN relaxed the cells to zero pressure, though a cube keeps a shear stress of about 1 GPa, and aged them: it put a vacancy (neutral, and +2) or a proton at each O, or a hydride beside each metal atom, relaxed, undid that and relaxed again, and kept any form that was over 0.04 eV lower with no O–O or metal–metal bond. A wider search can still find lower ones. A sputtered or ALD film isn't made so, and its structure may differ.", "known_errors": "An initial-state shift can have the wrong sign beside a defect: in our first 450 or so defects, r²SCAN's hole added 0.4 to 1.0 eV at a hydroxyl, and took 0.3 to 1.0 eV from a metal with trapped electrons, 0.2 ± 0.1 from a hydride's metal and 0.1 ± 0.2 from an O beside a vacancy. Beside a charged defect that was alone, with no free carriers, the shifts would be roughly 0.2 eV higher for each positive charge and lower for each negative one, which can be 100% of them, and that isn't added. The few drawn atoms leave the zero of the shifts with a hole unsure by about 0.04 eV, or 8% of a shift of 0.5 eV. In five defects' cells, a cutoff of 600 eV or four k-points moved r²SCAN's shifts by at most 0.01 eV, or 2% of their mean size. Between gases, such shifts were within about 5% of those of PySCF with all electrons, though each metal had only two or three gases. No larger cell was tried, and no second code has repeated a film.", "lab_check": "Against hydroxyls' measured O 1s shifts in eight crystalline hydroxides and oxyhydroxides, r²SCAN's were 14% (0.16 eV) off on average, mostly too small, which passes our bar of 25%. LAK's and HSE06's were 12% off. In amorphous InGaZnO₄, ZnGa₂O₄ and ZnAl₂O₄, seven separations of O 1s from a metal's line, less the same in that metal's own oxide, were 92% (0.23 eV) off in r²SCAN, which misses that bar, though the sources themselves scatter by 0.1 to 0.3 eV. The shifts of metal–metal bonds in GaSe and InSe had the right sign and were 33% too small, but are too few for a test. No shift at a vacancy or a hydride was checked.", "series": "XPS shifts: added H atoms in amorphous In–Ga–Zn oxide (In:Ga:Zn = 2:1:1)", "cell": {"name": "cell 1, site 85", "atoms_with_no_defect": "In36 Ga18 Zn18 O99", "side_Å": 13.07, "film's_density_g/cm³": 6.1}, "charge": "+1", "hydrogen_is": "a hydroxyl", "atoms_within_4_Å_of_the_defect_or_described_below,_by_their_numbers_in_this_cell,_xyz_in_Å": "H 171: 0.00 0.00 0.00; O 72: -0.24 0.55 0.78; O 80: -0.19 -1.42 -1.23; In 22: -0.93 -1.04 2.10; Ga 45: -2.02 -1.35 -1.06; O 114: -2.34 0.49 -1.20; In 24: -1.86 2.02 0.08; In 27: 1.37 2.27 0.91; O 141: 0.86 -2.11 1.77; O 145: 2.55 0.58 1.48; O 98: -2.14 -2.10 0.63; O 88: 2.43 -1.91 -0.36; In 20: 0.69 -3.04 -0.18; Zn 54: 0.61 -1.17 -2.91; Ga 43: 2.70 -1.30 1.37; O 147: -0.19 3.38 0.15; O 85: 2.07 2.47 -1.19; O 139: -2.08 2.40 2.12; O 75: -2.81 -0.56 2.74", "atoms": [{"line": "O 1s of atom 72", "is": "a hydroxyl's O", "neighbours_(and_how_many_O_each_metal_has)": "In at 2.17 Å (5 O), In at 2.29 Å (6 O), In at 2.37 Å (6 O); H at 0.986 Å", "from_the_defect_Å": 0.99, "in_the_perfect_film": "In at 2.05 Å (5 O), In at 2.14 Å (6 O), In at 2.20 Å (6 O)", "moved_from_there_Å": 0.62, "initial-state_shift_in_r²SCAN_eV": 1.07, "of_which_the_change_from_the_perfect_film_eV": 1.43, "shift_with_the_hole_eV": {"r²SCAN": 1.71, "LAK": 1.86, "HSE06": 1.74}}, {"line": "In 3d of atom 22", "is": "the most changed metal within 4 Å", "neighbours": "O at 2.05, 2.11, 2.16, 2.17 and 2.18 Å; nearest metal Zn at 3.06 Å", "from_the_defect_Å": 2.52, "in_the_perfect_film": "O at 2.05, 2.09, 2.13, 2.18 and 2.20 Å; nearest metal Zn at 3.10 Å", "moved_from_there_Å": 0.11, "initial-state_shift_in_r²SCAN_eV": 0.51, "of_which_the_change_from_the_perfect_film_eV": 0.51, "shift_with_the_hole_eV": {"r²SCAN": 0.55, "LAK": 0.56, "HSE06": 0.59}}], "other_atoms_within_4_Å": {"columns": "the atom (and its neighbours), its distance from the defect in Å, its initial-state shift in r²SCAN, and the change in that from the perfect film, in eV", "rows": ["O 80 (InGaZn) 1.89 0.36 0.31", "Ga 45 (4 O) 2.65 0.03 0.17", "O 114 (In2Ga) 2.67 -0.25 0.04", "In 24 (6 O) 2.74 -0.17 0.08", "In 27 (6 O) 2.81 -0.02 0.24", "O 141 (In2GaZn) 2.88 0.48 0.09", "O 145 (In2GaZn) 3.01 0.38 0.08", "O 98 (In2Ga2) 3.06 0.38 0.09", "O 88 (In2Ga) 3.11 -0.12 0.07", "In 20 (5 O) 3.13 0.22 0.12", "Zn 54 (3 O) 3.19 0.49 0.06", "Ga 43 (5 O) 3.30 0.18 0.08", "O 147 (In4) 3.39 -0.40 0.21", "O 85 (In3Ga) 3.43 0.00 0.04", "O 139 (In2Zn, was In2GaZn) 3.82 -0.31 -0.04", "O 75 (In2Ga) 3.97 -0.08 0.17"]}, "initial-state_shifts_in_r²SCAN_of_the_cell's_98_O_other_than_a_hydroxyl's": {"mean_change_from_the_perfect_film_of_the_10_within_4_Å_eV": 0.11, "greatest_eV": {"here": 1.1, "at_the_same_sites_in_the_perfect_film": 1.03}, "number_over_+0.8_eV": {"here": 1, "at_the_same_sites_in_the_perfect_film": 1}}, "rough_addition_to_the_shifts_beside_the_defect_if_it_were_alone,_with_no_background_or_free_carriers,_as_a_point_charge_in_the_film's_calculated_static_permittivity_eV": 0.19, "mean_seconds_for_one_hole_on_16_vCPUs,_with_the_last_two_starting_from_r²SCAN's_orbitals": {"the start in PBEsol": 242, "r²SCAN": 480, "LAK": 618, "HSE06": 3160}, "run_times": ["r²SCAN ground state, with core levels and field gradients, in VASP, 2 runs (171 to 172 atoms): 657 to 1,281 s each on 16 vCPUs (AMD EPYC, Intel Xeon).", "single points with a core hole in r²SCAN, then LAK, then HSE06, in VASP, 2 runs (172 atoms): 3,614 to 5,389 s each on 16 vCPUs (AMD EPYC, Intel Xeon).", "LAK ground state, with core levels and field gradients, in VASP (172 atoms): 1,102 s on 16 vCPUs (AMD EPYC).", "HSE06 ground state, with core levels and field gradients, in VASP (172 atoms): 4,231 s on 16 vCPUs (AMD EPYC)."]}